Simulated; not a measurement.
{"title": "The residual resistivity of Ni2Si (δ phase) with C between the sites, 6.2 for each 100 of all its sites", "composition, at.%": {"Si": 31.4, "Ni": 62.7, "C": 5.9}, "the perfect crystal": "Ni2Si (δ phase), Pnma (62)", "series": ["The residual resistivity of Ni2Si (δ phase) with C between the sites", "The residual resistivity of Ni2Si (δ phase) with defects, about 6 for each 100 of all the crystal's sites", "The residual resistivity of conductors with C between the sites, about 6 for each 100 of all the crystal's sites"], "method": "The Kubo–Greenwood formula, summed by our own script on the levels and velocities of plane-wave PAW DFT in VASP 6.6.1, in r²SCAN, PBEsol and LDA, all on structures that PBEsol relaxed at 520 eV on 2×2×2 k-points. Each method has one self-consistent run on each cell, on 8 other inequivalent k-points, at 400 eV, with a Gaussian smearing of 0.1 eV and the PBE PAW datasets C, Si and Ni. These cells have no spin, since PBEsol, begun with parallel moments, had kept none over 0.15 μB by the end of its relaxation, though its iterations can lose weak ones. A periodic cell conducts perfectly by itself, so each one's conductivity, as a mean over directions, was summed with an added scattering rate η of 0.1 to 0.5 eV (a Lorentzian's half width), and fitted to 1/(ρ + aη) + cη. The result is the cells' mean ρ, and the extrapolation is our own. The atoms are at rest, so it leaves out phonons, as well as grain boundaries, surfaces, spin–orbit coupling and localisation beyond the cell.", "structures found by": "Three supercells of different shapes each had 64 Si and 128 Ni sites. In each, 12 C atoms were put at random, but at least 2.45 Å apart, on images of one place. That place is the lowest that the learned potential PET-MAD found for a lone one, by relaxing it from 8 holes and points between neighbours. Each cell was shaken and relaxed on PET-MAD, and PBEsol then relaxed its atoms and its cell. The disorder is frozen in, and wasn't annealed. We didn't calculate whether the crystal would hold so much, or would hold it in this form, so a real film may instead have other defects, clusters or a second phase.", "our tests": "We compared about 680 of our results with about 3 defects for each 100 sites, in PBEsol, with the dilute limit by another method and program, which they needn't match exactly. In hosts with ample carriers, about 530 defects with no spin gave a median of 0.99 times that limit, with four fifths between 0.78 and 1.22 times, and all between 0.3 and 2.5. Another 70 weak scatterers, whose limit is under 5 µΩ·cm, gave 0.8 to 2.3 times, and 34 that were run with spin 0.2 to 1.9. In semimetals and other hosts with few carriers, 46 gave 0.1 to 3.3 times. That leaves out the cases that we call unresolved and ten whose guests lay in another place, and no larger amount was compared. The functionals share these errors, so their spread is no bound on them.", "lab check": "This method narrowly passed its lab check on crystals. r²SCAN (or PBEsol, for three with moments) was off by a factor of 1.32 on average, where our limit for passing is 1.35, against the measured residual resistivities of 21 crystals with 2 to 26% of vacancies or solutes. It gave 0.6 to 1.3 times the measured value, but 3.5 times for one nitride whose perfect crystal is unstable. It put in the right order all ten pairs that differ only in amount, and whose measured values differ by over 20%. None had interstitials or exchanged atoms, and none was of NiAl, TiN, Ru, Mo, Rh or Ir.", "results": {"r²SCAN": {"the residual resistivity, in µΩ·cm": 72.0, "the same from each cell alone, µΩ·cm": [68.6, 79.2, 68.2], "the same from η of 0.2 to 0.6 eV, µΩ·cm": 76.5, "the same for the perfect crystal, which should give zero, µΩ·cm": 4.5, "states at the Fermi level, per eV and atom": 0.42, "the perfect crystal's states there": 0.47}, "PBEsol": {"the residual resistivity, in µΩ·cm": 73.1, "the same from each cell alone, µΩ·cm": [70.0, 79.6, 69.6], "the same from η of 0.2 to 0.6 eV, µΩ·cm": 77.8, "the same for the perfect crystal, which should give zero, µΩ·cm": 4.8, "states at the Fermi level, per eV and atom": 0.44, "the perfect crystal's states there": 0.49}, "LDA": {"the residual resistivity, in µΩ·cm": 72.7, "the same from each cell alone, µΩ·cm": [69.7, 79.1, 69.3], "the same from η of 0.2 to 0.6 eV, µΩ·cm": 77.3, "the same for the perfect crystal, which should give zero, µΩ·cm": 4.8, "states at the Fermi level, per eV and atom": 0.44, "the perfect crystal's states there": 0.49}}, "the methods' range, as % of their mean": 2, "the resistivity over the number of defects for each 100 of all the sites, µΩ·cm": {"r²SCAN": 12, "PBEsol": 12, "LDA": 12}, "each element's rough share of the states at the Fermi level within the atoms' spheres, in r²SCAN, %": {"Si": 6, "Ni": 92, "C": 2}, "the relaxed cells, in PBEsol": {"density, g/cm³": 7.33, "the perfect crystal's density, g/cm³": 7.58, "swelling over the perfect crystal with as many sites, % by volume (unsure by 0.5 points or more)": 5.0, "a guest's mean number of host atoms within 1.25 times its distance from the second nearest": {"Si": 2.0, "Ni": 4.0}, "the largest principal strain of any cell against the perfect crystal, at equal volumes, % (unsure by up to 2 points)": 1.0, "rms move of the atoms from their sites, Å": 0.12, "shortest and typical distance from an atom of the first element to the nearest of the second, Å": {"C–C": [3.65, 4.31], "C–Si": [1.82, 1.84], "C–Ni": [1.9, 1.92], "Si–Si": [2.86, 3.03], "Si–Ni": [2.23, 2.28], "Ni–Ni": [2.44, 2.53]}}, "the first cell": {"vectors, Å": [[-9.909, -3.781, -7.16], [-9.962, 3.798, 7.224], [0.013, 11.258, -7.134]], "atoms, Å": [["C", -4.98, 0.01, 0.01], ["C", -14.91, 0.02, 0.04], ["C", -4.97, 5.59, -7.13], ["C", -14.86, 5.58, -7.08], ["C", -9.91, 7.53, -7.1], ["C", -9.96, 11.29, 0.06], ["C", -9.97, 7.55, 0.04], ["C", -12.4, 13.15, -3.51], ["C", -17.39, 7.53, -3.52], ["C", -7.45, 1.88, -3.51], ["C", -12.37, 7.49, -10.7], ["C", -9.91, -0.04, -7.14], ["Si", -10.94, 0.96, 0.83], ["Si", -3.74, 10.27, -8.09], ["Si", -13.6, 12.17, -4.51], ["Si", -11.21, 2.94, 4.54], ["Si", -10.98, 4.68, 0.86], ["Si", -3.95, 2.9, -0.79], ["Si", -13.44, 4.76, 2.83], ["Si", -1.44, 2.81, -2.75], ["Si", -11.15, 8.52, -6.16], ["Si", -13.77, 10.4, -0.89], ["Si", -13.43, 8.45, -4.32], ["Si", -11.38, 10.31, -2.73], ["Si", -15.92, 4.7, 0.9], ["Si", -8.89, 2.86, -0.76], ["Si", -8.63, 0.87, -4.5], ["Si", -6.25, 2.89, -2.55], ["Si", -6.19, 1.03, 0.96], ["Si", -8.92, 14.18, -0.77], ["Si", -8.46, 12.23, -4.33], ["Si", -16.33, -0.93, -2.73], ["Si", -6.16, 4.62, -6.13], ["Si", -8.75, 6.52, -0.9], ["Si", -8.51, 4.69, -4.34], ["Si", -6.39, 6.57, -2.71], ["Si", -6.04, 4.75, 0.9], ["Si", -18.67, 2.78, -0.91], ["Si", -8.52, 4.73, 2.79], ["Si", -16.31, 2.8, -2.7], ["Si", -5.97, 8.42, -6.31], ["Si", -8.75, 10.31, -0.95], ["Si", -8.5, 8.44, -4.36], ["Si", -6.42, 10.33, -2.77], ["Si", -16.06, 4.61, -6.1], ["Si", -8.8, 2.81, -7.94], ["Si", -8.56, 8.47, 2.85], ["Si", -16.19, 6.5, -2.57], ["Si", -15.91, 8.44, -6.32], ["Si", -8.77, 6.48, -8.09], ["Si", -18.58, 8.54, -4.49], ["Si", -6.35, 6.57, -9.93], ["Si", -10.95, -2.84, -6.36], ["Si", -13.71, 10.28, -8.09], ["Si", -3.67, 12.32, -4.49], ["Si", -11.29, -0.91, -2.75], ["Si", -11.15, 8.49, 1.08], ["Si", -3.93, 6.59, -0.76], ["Si", -3.54, 4.69, -4.35], ["Si", -11.38, 2.79, -9.85], ["Si", -11.12, 0.98, -6.18], ["Si", -13.83, 2.86, -0.77], ["Si", -13.48, 0.96, -4.36], ["Si", -11.41, 2.84, -2.71], ["Si", -1.21, 8.48, -6.17], ["Si", -13.72, 6.61, -8.05], ["Si", -3.55, 8.42, -4.34], ["Si", -11.17, 6.47, -9.74], ["Si", -10.92, 4.63, -6.26], ["Si", -13.9, 6.54, -0.73], ["Si", -13.44, 4.7, -4.31], ["Si", -11.38, 6.57, -2.71], ["Si", -16.12, 1.02, 1.0], ["Si", -8.91, 10.38, -7.91], ["Si", -8.43, 8.44, -11.53], ["Si", -6.43, -0.96, -2.75], ["Ni", -10.06, 12.34, -1.56], ["Ni", -14.71, 2.84, 1.51], ["Ni", -12.58, 12.15, -1.87], ["Ni", -12.24, 2.92, 1.99], ["Ni", -10.75, 12.17, -3.98], ["Ni", -4.14, -0.92, -3.23], ["Ni", -13.21, 0.99, 0.36], ["Ni", -1.52, 10.33, -7.55], ["Ni", -10.17, 4.79, 5.71], ["Ni", -4.74, 2.76, -5.62], ["Ni", -2.65, 0.92, -2.12], ["Ni", -12.24, 6.64, 2.19], ["Ni", -10.83, 4.75, 3.2], ["Ni", -4.04, 2.82, -3.13], ["Ni", -13.3, 4.72, 0.5], ["Ni", -1.68, 2.8, -0.41], ["Ni", -10.11, 8.54, -1.59], ["Ni", -14.72, 10.22, -5.48], ["Ni", -12.6, 8.46, -2.05], ["Ni", -12.21, 10.35, -5.03], ["Ni", -10.8, 8.45, -3.94], ["Ni", -14.0, 10.34, -3.13], ["Ni", -13.36, 8.44, -6.69], ["Ni", -11.59, 10.28, -0.32], ["Ni", -5.09, 1.05, -1.59], ["Ni", -9.73, 2.77, -5.64], ["Ni", -7.64, 0.87, -1.88], ["Ni", -7.27, 2.83, -5.17], ["Ni", -5.78, 0.91, -4.0], ["Ni", -9.12, 2.86, -3.11], ["Ni", -8.23, 0.94, -6.77], ["Ni", -6.6, 2.88, -0.32], ["Ni", -15.08, 8.45, -8.64], ["Ni", -9.73, 2.85, 1.54], ["Ni", -7.61, 12.19, -2.07], ["Ni", -7.26, 2.88, 2.14], ["Ni", -5.88, 12.23, -3.94], ["Ni", -8.99, 2.85, 4.02], ["Ni", -8.41, 0.98, 0.49], ["Ni", -16.55, 10.3, -7.54], ["Ni", -5.19, 4.76, -1.41], ["Ni", -9.75, 6.5, -5.49], ["Ni", -7.66, 4.7, -2.04], ["Ni", -7.25, 6.54, -4.98], ["Ni", -5.82, 4.69, -3.88], ["Ni", -9.09, 6.55, -3.12], ["Ni", -8.38, 4.68, -6.68], ["Ni", -6.54, 6.6, -0.35], ["Ni", -15.06, 1.04, -1.58], ["Ni", -9.76, 6.5, 1.65], ["Ni", -17.58, 0.93, -2.06], ["Ni", -7.26, 6.6, 2.19], ["Ni", -15.77, 0.95, -3.97], ["Ni", -9.11, 6.59, 4.03], ["Ni", -8.33, 4.72, 0.47], ["Ni", -16.48, 2.83, -0.36], ["Ni", -5.15, 8.4, -1.59], ["Ni", -9.74, 10.33, -5.61], ["Ni", -7.66, 8.42, -2.11], ["Ni", -7.29, 10.35, -5.02], ["Ni", -5.87, 8.44, -3.98], ["Ni", -9.07, 10.33, -3.17], ["Ni", -8.26, 8.5, -6.7], ["Ni", -6.57, 10.37, -0.41], ["Ni", -15.1, 4.67, -1.4], ["Ni", -9.81, 10.29, 1.71], ["Ni", -17.56, 4.65, -2.06], ["Ni", -17.21, 6.48, -5.13], ["Ni", -15.72, 4.67, -3.87], ["Ni", -9.08, 2.76, -10.27], ["Ni", -8.32, 8.51, 0.46], ["Ni", -6.5, 2.78, -7.53], ["Ni", -15.05, 8.37, -1.54], ["Ni", -9.7, 6.57, -12.82], ["Ni", -7.6, 4.7, -9.09], ["Ni", -17.2, 10.38, -5.01], ["Ni", -15.74, 8.51, -3.95], ["Ni", -8.99, 6.55, -10.35], ["Ni", -18.2, 8.51, -6.75], ["Ni", -6.59, 6.6, -7.55], ["Ni", -10.05, 8.54, -8.74], ["Ni", -4.79, 2.89, 1.51], ["Ni", -12.56, 8.51, -9.08], ["Ni", -12.23, -0.88, -5.03], ["Ni", -10.74, 8.47, -11.15], ["Ni", -14.07, -0.92, -3.19], ["Ni", -3.32, 1.02, 0.38], ["Ni", -11.48, 10.35, -7.54], ["Ni", -10.08, 1.04, -8.72], ["Ni", -4.79, 6.6, -5.47], ["Ni", -2.69, 4.68, -2.04], ["Ni", -2.3, 6.58, -4.97], ["Ni", -10.85, 8.49, 3.31], ["Ni", -4.07, 6.55, -3.07], ["Ni", -13.32, 8.4, 0.51], ["Ni", -11.56, 2.79, -7.52], ["Ni", -10.15, 1.0, -1.46], ["Ni", -14.68, 2.79, -5.57], ["Ni", -12.59, 0.91, -2.13], ["Ni", -12.21, 2.85, -5.01], ["Ni", -10.82, 0.97, -3.94], ["Ni", -13.99, 2.82, -3.09], ["Ni", -13.33, 0.96, -6.69], ["Ni", -11.54, 2.83, -0.41], ["Ni", -10.13, 4.6, -8.58], ["Ni", -4.82, 10.25, -5.5], ["Ni", -12.59, 4.67, -9.2], ["Ni", -2.32, 10.3, -5.18], ["Ni", -10.81, 4.66, -11.08], ["Ni", -4.13, 10.3, -3.15], ["Ni", -3.44, 8.43, -6.7], ["Ni", -11.54, 6.5, -7.47], ["Ni", -10.14, 4.69, -1.45], ["Ni", -14.69, 6.63, -5.45], ["Ni", -12.61, 4.7, -1.99], ["Ni", -12.21, 6.57, -4.96], ["Ni", -10.81, 4.69, -3.93], ["Ni", -13.95, 6.56, -3.06], ["Ni", -13.2, 4.62, -6.65], ["Ni", -11.61, 6.53, -0.37], ["Ni", -5.14, 8.46, -8.65], ["Ni", -9.74, -1.06, -5.5], ["Ni", -7.59, 8.39, -9.23], ["Ni", -7.22, -0.92, -5.06], ["Ni", -15.8, 12.24, -3.89], ["Ni", -8.97, -0.96, -3.12], ["Ni", -18.33, 0.97, 0.46], ["Ni", -6.62, 10.27, -7.53]]}, "run_times": ["relaxations with the learned potential PET-MAD, and not DFT, 5 runs (61 to 204 atoms): 67 to 111 s each on 4 vCPUs (AMD EPYC).", "PBEsol test for moments, in VASP, 4 runs (192 to 204 atoms): 1,002 to 1,807 s each on 32 vCPUs (AMD EPYC, Intel Xeon).", "PBEsol relaxation, in VASP, 4 runs (192 to 204 atoms): 1,808 to 5,502 s each on 32 vCPUs (AMD EPYC, Intel Xeon).", "r²SCAN single point with optical matrix elements, in VASP, 6 runs (192 to 204 atoms): 1,732 to 4,458 s each on 32 vCPUs (AMD EPYC, Intel Xeon).", "PBEsol single point with optical matrix elements, in VASP, 6 runs (192 to 204 atoms): 1,076 to 3,262 s each on 32 vCPUs (AMD EPYC, Intel Xeon).", "LDA single point with optical matrix elements, in VASP, 6 runs (192 to 204 atoms): 1,597 to 2,852 s each on 32 vCPUs (AMD EPYC)."]}